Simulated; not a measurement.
{"formula": "Ba2SrPd4Sb3", "space_group": "P-4m2", "property": "plasma frequency and Fermi velocity", "method": {"name": "r²SCAN+rVV10", "program": "The DFT code and BoltzTraP2 26.3.1", "known_error": "In our tests on 28 metals, its plasma frequencies missed the measured ones by 13% in the median and were mostly too high, most of all in the magnets Fe and FeSn, at 1.7 and 2.6 times the measured."}, "notes": ["BoltzTraP2 interpolated the bands from 216 irreducible k-points. The sums over the Fermi surface are at 300 K, without spin–orbit coupling. The plasma frequency is Drude's, unscreened. All electrons are taken to have one mean free path λ, which isn't calculated. Correlations that make electrons heavier are left out."], "values": {"plasma_frequency_eV": 2.9, "rms_fermi_velocity_1e5_m_per_s": 4.26, "resistivity_times_mean_free_path_1e-16_ohm_m2": 27.2, "lowest_plasma_frequency_eV": 2.21, "highest_plasma_frequency_eV": 3.18, "resistivity_times_mean_free_path_along_best_axis_1e-16_ohm_m2": 22.0, "resistivity_times_mean_free_path_along_worst_axis_1e-16_ohm_m2": 51.7}, "structure": {"cell": {"a": 4.756, "c": 11.187}, "sites": [["Ba", "2g", 0, 0.5, 0.2711], ["Sr", "1a", 0, 0, 0], ["Pd", "1c", 0.5, 0.5, 0.5], ["Pd", "1d", 0, 0, 0.5], ["Pd", "2g", 0, 0.5, 0.8529], ["Sb", "1b", 0.5, 0.5, 0], ["Sb", "2g", 0, 0.5, 0.6169]], "relaxed_in": "r²SCAN+rVV10", "starting_structure": "a calculated one from the Alexandria database"}, "ground_state": {"method": "r²SCAN+rVV10", "program": "dft", "energy_above_hull_meV_per_atom": 56, "magnetic_order": "none"}, "notes_on_the_results": {"notes": ["The plasma frequency is 3.18 eV in the ab plane and 2.21 along c, with a root mean square of 2.90. On their own k-mesh, these sums have 0.45 states per eV and atom at the Fermi level.", "The resistivity times λ is 22.0 × 10⁻¹⁶ Ω m² in the ab plane and 51.7 along c, with a harmonic mean of 27.2."]}, "run_times": {"this_property": ["r²SCAN+rVV10 single point with band energies, 5 runs (10 atoms, 192 k-points): from 13 s (bands at 40 k-points) to 47 s (bands at 320 k-points) on 16 vCPUs (AMD EPYC), summing to 2.3 min.", "BoltzTraP2, band interpolation and Boltzmann transport, 3 runs (10 atoms): from 3 s (6 bands, 40 irreducible k-points) to 4 s (6 bands, 216 irreducible k-points) on 4 vCPUs (AMD EPYC), summing to 10 s.", "Together these used 38 vCPU-minutes."]}}